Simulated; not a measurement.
{"formula": "VIr", "space_group": "Cmmm", "property": "electric field gradients and quadrupole couplings", "method": {"name": "r²SCAN", "program": "dft", "known_error": "These runs use the DFT code's usual PAW data, as the ground state did."}, "notes": ["The gradients are for atoms at rest. Vzz is the tensor's principal value of largest size. A coupling is the size of eQVzz/h, for the isotope's tabulated quadrupole moment Q (Stone, IAEA, INDC(NDS)-0833, 2021). A site's number counts its element's sites in the structure's order.", "Spin–orbit coupling is left out, which can move the gradients at and beside Ir. In our tests it moved some heavy elements' by next to nothing, and Bi's in Bi₂Se₃ by over half.", "The remaining notes are on the crystal's structure and ground state.", "A crystal with this formula and space group has been made, but this one began from another, predicted structure, and needn't have the same arrangement of atoms."], "caution": "Some of these results are doubtful; see the notes after them.", "values": {"sites": {"V1": {"Vzz_1e21_V_per_m2": -2.52, "asymmetry": 0.51, "isotope": "51V", "quadrupole_coupling_size_MHz": 3.16, "highest_NQR_line_MHz": 0.659}, "V2": {"Vzz_1e21_V_per_m2": -2.99, "asymmetry": 0.03, "isotope": "51V", "quadrupole_coupling_size_MHz": 3.76, "highest_NQR_line_MHz": 0.806}, "V3": {"Vzz_1e21_V_per_m2": -0.93, "asymmetry": 0.39, "isotope": "51V", "quadrupole_coupling_size_MHz": 1.17, "highest_NQR_line_MHz": 0.246}, "Ir": {"Vzz_1e21_V_per_m2": 7.16, "asymmetry": 0.77, "Vzz_axis": "along a", "isotope": "191Ir", "quadrupole_coupling_size_MHz": 141, "highest_NQR_line_MHz": 77.3}}}, "structure": {"cell": {"a": 7.037, "b": 11.211, "c": 2.776}, "sites": [["V", "2a", 0, 0, 0], ["V", "2b", 0.5, 0, 0], ["V", "4i", 0, 0.2241, 0], ["Ir", "8q", 0.2278, 0.372, 0.5]], "relaxed_in": "r²SCAN", "starting_structure": "a calculated one from the Materials Project"}, "ground_state": {"method": "r²SCAN", "program": "dft", "energy_above_hull_meV_per_atom": 20, "magnetic_order": "antiferromagnetic"}, "notes_on_the_results": {"notes": ["By Löwdin's projections in the DFT code, Ir's d orbitals hold 7.94 electrons, and dxy + dx²−y² − (dxz + dyz)/2 − dz² is −0.01, with z along the axis of Vzz. These counts move charge from anions to cations, so they compare only between sites with like neighbours, and to about 0.03 electron. A positive imbalance makes Vzz more positive, but uneven p orbitals, which aren't counted, often outweigh it.", "The gradient at Ir is less sure than the known error says.", "At V1, V2 and V3, a coarser mesh of k-points may change the gradient by up to a quarter, or by 0.04 × 10²¹ V/m² where it is small.", "The gradients are those of the magnetic state, whose order, uneven filling of the orbitals or slight distortion can give a site a gradient or an asymmetry that the structure's symmetry forbids. Where it makes a site's atoms differ, the largest is given. Vzz runs from +6.71 to +7.16 at Ir. An NQR line leaves out the hyperfine field of that order, which would split it.", "The remaining notes are on the crystal's structure and ground state.", "The crystal lies 20 meV per atom above another structure of this formula, a measured one (COD 2310206) in space group Cmmm too but with its atoms arranged differently.", "DFT often gives a metal weak moments that the real one lacks, so this one's may not be real.", "In its magnetic order, a distortion shifts atoms by up to 0.02 Å, which is averaged out in the structure that is given."]}, "run_times": {"this_property": ["r²SCAN single point with electric field gradients (32 atoms, 256 k-points, spin-polarised): 3.5 min on 16 vCPUs (Intel Xeon).", "r²SCAN single point with electric field gradients on a coarser k-mesh as a check (32 atoms, 144 k-points, spin-polarised): 2.7 min on 16 vCPUs (Intel Xeon).", "r²SCAN single point (32 atoms, 256 k-points, spin-polarised): 4.9 min on 16 vCPUs (Intel Xeon).", "Together these used 3.0 vCPU-hours."]}}